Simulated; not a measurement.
{"formula": "PdAl", "space_group": "Pm-3m", "property": "relaxed structure and ground state", "method": {"name": "PBE", "program": "VASP 6.6.1", "in_general": "The crystal is relaxed with density functional theory in VASP, a plane-wave PAW code, using PBE, a GGA functional, with spin. DFT starts from a learned potential's guess (PET-MAD or PET-OMat) where that lies near the starting structure, and from the starting structure too where the guess goes far. A few collinear magnetic orders are tried wherever a moment survives, and the relaxation keeps the starting symmetry unless such an order lowers it. All this is at 0 K, for perfectly ordered crystals, without zero-point energy, spin–orbit coupling, a Hubbard U or long-range dispersion forces. VASP gives the energies, forces and stresses, and our own optimiser moves the atoms and the cell, with the stress corrected for the finite cutoff."}, "structure": {"cell": {"a": 3.076}, "sites": [["Pd", "1a", 0, 0, 0], ["Al", "1b", 0.5, 0.5, 0.5]], "relaxed_in": "PBE", "starting_structure": "a calculated one from the Materials Project", "before_relaxation": {"space_group": "Pm-3m", "cell": {"a": 3.051}, "sites": [["Pd", "1a", 0, 0, 0], ["Al", "1b", 0.5, 0.5, 0.5]]}}, "values": {"volume_Å3_per_atom": 14.55, "density_g_per_cm3": 7.61, "formation_energy_eV_per_atom": -0.868, "band_gap_eV": 0.0, "magnetic_order": "none"}, "notes_on_the_results": {"notes": ["Relaxed PdAl: space group Pm-3m, 2 atoms in the primitive cell, 14.55 Å³ per atom, 7.61 g/cm³", "Neighbours: Pd has 8 Al at 2.66 Å and 6 Pd at 3.08 Å. Al has 8 Pd at 2.66 Å and 6 Al at 3.08 Å.", "Formation energy: −0.868 eV per atom, from fcc Pd (space group Fm-3m, ferromagnetic in PBE, unlike the real metal) and fcc Al (space group Fm-3m).", "Magnetism: no moments. No lower state came from starting with parallel spins.", "Band gap (PBE): none, so it is a metal. The density of states at the Fermi level, averaged over about 0.1 eV, is 0.32 per eV per atom."]}, "run_times": {"this_calculation": ["VASP, PBE single point, 3 runs (2 atoms, light settings): from 5 s (1,372 k-points) to 9 s (1,372 k-points, spin-polarised) on 16 vCPUs, summing to 23 s.", "The learned potential PET-OMat, finite-difference Hessian to precondition DFT's relaxation, 2 runs (2 atoms): 8 s each on 4 vCPUs (AMD EPYC).", "VASP, PBE relaxation, 2 runs (2 atoms): 9 s (3,456 k-points, 1 step) and 12 s (13×13×13 k-mesh, 2 steps) on 16 vCPUs.", "VASP, PBE single point with band energies (2 atoms, 1,458 k-points, bands at 140 k-points): 16 s on 16 vCPUs (AMD EPYC).", "Together these used 17 vCPU-minutes."]}}